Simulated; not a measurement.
{"formula": "Y3Cu2", "space_group": "P4/mbm", "property": "relaxed structure and formation energy", "method": {"name": "r²SCAN", "program": "dft", "known_error": "On alloys and other crystals with few anions or none in our tests, it missed measured formation enthalpies by 0.05 eV per atom and volumes by 1.5% on average. Its competing phases and elements may have used any of our builds. Put on one zero, their energies agreed within 0.13 meV per atom in nine of ten, but about one magnetic run in fifty ended in another state."}, "notes": ["A learned potential took the relaxation's first steps, and DFT finished it. No distortion of lower symmetry was looked for, except any that an order of spins or orbitals brings, so the crystal may be unstable against one.", "The hull is built from a list of measured and predicted phases of these elements, in the same method. Most of those were relaxed by a learned potential and then loosely by DFT, which in a few left the potential's cell as it was.", "In our tests the cohesive energies of 22 transition metals missed by 0.4 eV per atom on average, and a compound carries its elements' errors in proportion.", "The states at the Fermi level are averaged over about 0.1 eV.", "A label such as Y1 counts that element's sites, in the structure's order.", "The formation energy is relative to hcp Y (ferromagnetic in r²SCAN, unlike the real metal; the moments lower that metal by about 40 meV per Y atom) and fcc Cu."], "structure": {"cell": {"a": 7.108, "c": 4.666}, "sites": [["Y", "2a", 0, 0, 0], ["Y", "4h", 0.169, 0.669, 0.5], ["Cu", "4g", 0.3803, 0.8803, 0]], "relaxed_in": "r²SCAN", "before_relaxation": {"source": "a guess, made by putting other elements into another crystal's structure, and relaxing or resizing it with learned potentials", "space_group": "P4/mbm", "cell": {"a": 7.576, "c": 4.274}, "sites": [["Y", "2a", 0, 0, 0], ["Y", "4h", 0.1627, 0.6627, 0.5], ["Cu", "4g", 0.3838, 0.8838, 0]]}}, "values": {"formation_energy_eV_per_atom": -0.151, "energy_above_hull_meV_per_atom": 43, "cohesive_energy_eV_per_atom": 4.18, "band_gap_eV": 0.0, "states_at_fermi_level_per_eV_per_atom": 0.96, "unenhanced_sommerfeld_coefficient_mJ_per_K2_per_mol_of_atoms": 2.25, "density_g_per_cm3": 5.55, "volume_Å3_per_atom": 23.58, "magnetic_order": "none", "dimensions_of_bonding": 3, "is_polar": false, "nearest_neighbours_Å": {"Cu–Cu": 2.41, "Y–Cu": 2.83}, "neighbours": {"Y1": "4 Cu at 2.83 Å and 8 Y at 3.52 Å [cuboctahedron]", "Y2": "6 Cu (4 at 3.13 and 2 at 3.15 Å) and 9 Y (1 at 3.40, 4 at 3.52 and 4 at 3.74 Å)", "Cu": "1 Cu at 2.41 Å and 8 Y (2 at 2.83, 4 at 3.13 and 2 at 3.15 Å)"}, "lowest_mixture_of_other_formulas": [{"formula": "YCu", "space_group": "Pnma", "share_of_atoms": 0.8, "formation_energy_eV_per_atom": -0.242, "structure_is_from": "the Materials Project"}, {"formula": "Y", "share_of_atoms": 0.2}], "energy_above_that_mixture_meV_per_atom": 43}, "notes_on_the_results": {"notes": ["Another structure of this formula, one from Alexandria in space group Cmmm, lies 7 meV per atom below the crystal. That structure has a formation energy of −0.158 eV per atom and 24.2 Å³ per atom, and is listed with 5 atoms in its primitive cell. On its own mesh of k-points, that structure's gap is zero in r²SCAN.", "No lower state came from starting with parallel or opposed spins."]}, "run_times": {"relaxation_and_ground_state": ["The learned potential PET-MAD, first guess at the structure, which DFT may not use (10 atoms): 13 s on 4 vCPUs (Intel Xeon).", "r²SCAN single point, 13 runs: from 9 s (10 atoms, 128 k-points, light settings) to 85 s (20 atoms, 64 k-points, spin-polarised, light settings) on 4 vCPUs (Intel Xeon), summing to 7.4 min.", "r²SCAN single point, 3 runs (spin-polarised, light settings): from 9 s to 19 s (both of those: 10 atoms, 128 k-points) on 16 vCPUs (Intel Xeon), summing to 43 s.", "r²SCAN relaxation (10 atoms, 160 k-points, 6 steps): 22 s on 4 vCPUs (Intel Xeon).", "r²SCAN relaxation (10 atoms, 160 k-points, 2 steps): 5 s on 16 vCPUs (AMD EPYC).", "r²SCAN single point with band energies (10 atoms, 180 k-points, bands at 118 k-points): 10 s on 16 vCPUs (Intel Xeon).", "Together these used 47 vCPU-minutes."]}}